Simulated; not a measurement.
{"formula": "Sc4Ru2ZnSn", "space_group": "R-3m", "property": "Mössbauer parameters", "of": {"nucleus": "99Ru"}, "method": {"name": "r²SCAN", "program": "dft", "known_error": "In our tests its isomer shifts missed 11 measured ones by 0.06 mm/s on average, of a range of 1.9."}, "notes": ["The parameters are for atoms at rest. Velocities are for the γ ray of 89.4 keV. The coupling is eQVzz, for the excited level's tabulated quadrupole moment Q of +231 mb (Stone, IAEA, INDC(NDS)-0833, 2021).", "The isomer shift is against Ru metal, from the density at the nucleus by a straight line that is fitted to the measured shifts of 11 sites. Four of those are complex ions, which we calculated in salts of our own choice. We haven't compared this nucleus's calculated couplings with measured ones.", "Spin–orbit coupling is left out, which can move the gradients at and beside Sn. In our tests it moved some heavy elements' by next to nothing, and Bi's in Bi₂Se₃ by over half."], "structure": {"cell": {"a": 4.669, "c": 23.026}, "sites": [["Sc", "6c", 0, 0, 0.1198], ["Sc", "6c", 0, 0, 0.3708], ["Ru", "6c", 0, 0, 0.2496], ["Zn", "3a", 0, 0, 0], ["Sn", "3b", 0, 0, 0.5]], "relaxed_in": "r²SCAN", "starting_structure": "a calculated one from the Alexandria database"}, "values": {"sites": {"Ru": {"isomer_shift_mm_per_s": -0.02, "quadrupole_coupling_mm_per_s": -0.05, "Vzz_1e21_V_per_m2": -0.6, "asymmetry": 0, "Vzz_axis": "along c (towards a neighbouring Sc)"}}}, "ground_state": {"method": "r²SCAN", "program": "dft", "energy_above_hull_meV_per_atom": 67, "magnetic_order": "none"}, "notes_on_the_results": {"notes": ["By Löwdin's projections, Ru's d orbitals hold 7.59 electrons, and dxy + dx²−y² − (dxz + dyz)/2 − dz² is +0.01, with z along the axis of Vzz. These counts move charge from anions to cations, so they compare only between sites with like neighbours, and to about 0.03 electron. A positive imbalance makes Vzz more positive, but uneven p orbitals, which aren't counted, often outweigh it."]}, "run_times": {"this_property": ["r²SCAN single point with electric field gradients (8 atoms, 2,916 k-points): 15 s on 16 vCPUs (AMD EPYC).", "r²SCAN single point with electric field gradients (8 atoms, 1,372 k-points): 28 s on 4 vCPUs (AMD EPYC).", "r²SCAN single point (8 atoms, 784 k-points): 27 s on 4 vCPUs (AMD EPYC).", "Together these used 7.7 vCPU-minutes."]}}